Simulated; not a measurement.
{"formula": "CsMnCl4", "space_group": "C2/m", "property": "band gap", "method": {"name": "HSE06, without phonons or spin–orbit coupling", "program": "dft", "known_error": "In our tests on 44 magnetic insulators of 3d metals, HSE06 missed the measured gap, mostly an edge of absorption, by 0.7 eV on average, and was usually too wide."}, "notes": ["Whether the gap is direct is judged in the zone of the magnetic cell, which is twice as large as the crystal's primitive cell and folds its bands.", "The remaining notes are on the crystal's structure and ground state.", "r²SCAN+U+rVV10 can choose the wrong magnetic order, or give one to a crystal that really has none."], "caution": "The crystal's structure or ground state is in some doubt; see the notes after the results.", "structure": {"cell": {"a": 12.384, "b": 6.802, "c": 9.014, "beta": 110.59}, "sites": [["Cs", "4i", 0.172, 0, 0.7472], ["Mn", "4i", 0.489, 0, 0.7974], ["Cl", "4g", 0, 0.2693, 0], ["Cl", "4i", 0.3137, 0, 0.1667], ["Cl", "8j", 0.0948, 0.2641, 0.377]], "relaxed_in": "r²SCAN+U+rVV10 (U = 1.7 eV on Mn)", "starting_structure": "a calculated one from the Alexandria database"}, "values": {"band_gap_eV": 2.17, "gap_type": "direct", "least_direct_gap_eV": 2.17, "sizes_of_the_largest_moments_within_atomic_spheres_μB": {"Mn": 3.63}}, "ground_state": {"method": "r²SCAN+U+rVV10", "program": "dft", "energy_above_hull_meV_per_atom": 91, "band_gap_eV": 1.04, "magnetic_order": "antiferromagnetic"}, "notes_on_the_results": {"notes": ["The remaining notes are on the crystal's structure and ground state.", "Another structure of this formula, one built by analogy with a form of CsFeCl₄, in space group Pnma, lies 18 meV per atom below the crystal."]}, "run_times": {"this_property": ["HSE06 single point with band energies (24 atoms, 12 k-points, bands at 6 k-points, spin-polarised): 94 s on 32 vCPUs (Intel Xeon)."]}}